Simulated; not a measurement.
{"formula": "PbTiO3", "space_group": "P2_1/m", "property": "spin–orbit splittings at the band edges", "method": {"name": "r²SCAN with spin–orbit coupling", "program": "dft", "known_error": "In our tests on 11 semiconductors with no atom heavier than tellurium, r²SCAN's split-off energies were typically 5% under the measured ones (in Carrier and Wei, arXiv:cond-mat/0403409), while its gaps are usually too narrow, and its spin splittings have had only one test against measurement (Sakano et al., arXiv:1205.3005)."}, "notes": ["The bands, and so the gap, were made self-consistent with spin–orbit coupling, with no atom moved.", "The crystal has an inversion, which with time reversal keeps every level twofold, so no band's spins are split.", "Coordinates of k are in the reciprocal axes of the conventional cell.", "The remaining notes are on the crystal's structure and ground state.", "The gap in r²SCAN+rVV10 is typically 20 to 30% too narrow, by our tests."], "caution": "The crystal's structure or ground state is in some doubt; see the notes after the results.", "structure": {"cell": {"a": 3.758, "b": 5.874, "c": 6.321, "beta": 95.09}, "sites": [["Pb", "2e", 0.0807, 0.25, 0.356], ["Ti", "2e", 0.5022, 0.25, 0.9393], ["O", "2e", 0.0045, 0.25, 0.999], ["O", "4f", 0.469, 0.5114, 0.7778]], "relaxed_in": "r²SCAN+rVV10", "starting_structure": "a calculated one from the Alexandria database"}, "values": {"r²SCAN_gap_without_the_coupling_eV": 2.79, "r²SCAN_gap_with_the_coupling_eV": 2.71, "valence_top_at": "near k = (0.5, 0.46, 0)", "conduction_bottom_at": "near k = (0.21, 0, 0)", "valence_spin_splitting_meV": 0, "valence_spin_splitting_coefficient_α_eV_Å": 0, "conduction_spin_splitting_meV": 0, "conduction_spin_splitting_coefficient_α_eV_Å": 0}, "ground_state": {"method": "r²SCAN+rVV10", "program": "dft", "energy_above_hull_meV_per_atom": 96, "magnetic_order": "none"}, "notes_on_the_results": {"notes": ["Without the coupling, neither edge is a threefold level that lies clear of the other bands, so no split-off energy is given.", "The remaining notes are on the crystal's structure and ground state.", "The crystal lies 96 meV per atom above another structure of this formula, a measured one (COD 2107521) in space group P4mm."]}, "run_times": {"this_property": ["r²SCAN single point, 2 runs (10 atoms): 6 s (60 k-points) and 12 s (300 k-points) on 4 vCPUs (AMD EPYC).", "r²SCAN single point with band energies (10 atoms, 60 k-points, bands at 157 k-points): 6 s on 16 vCPUs (AMD EPYC).", "r²SCAN single point with band energies, 2 runs (10 atoms, 60 k-points): 10 s (bands at 27 k-points) and 11 s (bands at 68 k-points) on 4 vCPUs (AMD EPYC).", "r²SCAN+SOC single point with band energies (10 atoms, 60 k-points, with a search for the band edges over many further k-points): 8 s on 16 vCPUs (AMD EPYC).", "Together these used 6.3 vCPU-minutes."]}}